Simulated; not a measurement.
{"formula": "SrBiSbO6", "space_group": "P-31c", "property": "Seebeck coefficient against doping and temperature", "of": {"carriers": "electrons"}, "method": {"name": "Boltzmann equation at a constant relaxation time, on r²SCAN's bands with spin–orbit coupling", "program": "The DFT code and BoltzTraP2 26.3.1", "known_error": "In our only tests with gaps over 1 eV in r²SCAN, on three oxides and TiCoSb, whose gaps reach 2.2 eV, it fell short of all 14 measured coefficients, typically by a third. Our checks add no k-points between the lines that a note describes, so a value can occasionally be off by several times what they show, above all where many bands cross near an edge, as in a supercell."}, "notes": ["Each mass is that of one parabolic band with as many electrons and the same conductivity or Seebeck coefficient.", "The values without an axis are for grains of all orientations side by side.", "While one sign of carrier conducts, the coefficient depends on how the relaxation time changes with energy, and not on its length. The second set of values has scattering in proportion to the density of states, which in doped crystals missed measurements by more, nearly always falling short, and sometimes had the wrong sign.", "The highest power factor is sought among the dopings of 10¹⁷ to 10²¹ per cm³ that give the coefficient the carriers' own sign, and leave the Fermi level within 0.5 eV of the gap.", "Doping only moves the Fermi level in the static crystal's bands, which is crude at 10²¹ per cm³. Phonon drag and polarons are left out, and whether the crystal can be so doped or so heated isn't calculated.", "The remaining notes are on the crystal's structure and ground state.", "The gap in r²SCAN is typically 20 to 30% too narrow, by our tests."], "values": {"net_doping_per_cm3": [1e+18, 1e+19, 1e+20, 1e+21], "seebeck_coefficient_microvolt_per_K": {"300 K": [-404, -214, -71, null], "600 K": [-497, -302, -129, -36], "900 K": [-554, -357, -174, -53]}, "seebeck_coefficient_with_scattering_by_density_of_states_microvolt_per_K": {"300 K": [-354, -168, -39, null], "600 K": [-442, -247, -80, 14], "900 K": [-493, -296, -115, 12]}, "seebeck_coefficient_by_axis_microvolt_per_K": {"a": {"300 K": [-404, -214, -72, null], "600 K": [-499, -303, -131, -41], "900 K": [-557, -360, -178, -60]}, "c": {"300 K": [-402, -212, -68, null], "600 K": [-492, -297, -123, null], "900 K": [-544, -347, -161, null]}}, "conductivity_over_relaxation_time_1e18_per_ohm_m_s": {"300 K": [0.055, 0.54, 4.9, null], "600 K": [0.051, 0.5, 4.6, 28], "900 K": [0.046, 0.46, 4.3, 26]}, "conductivity_over_relaxation_time_by_axis_1e18_per_ohm_m_s": {"a": {"300 K": [0.064, 0.63, 5.7, null], "600 K": [0.059, 0.59, 5.4, 35], "900 K": [0.054, 0.54, 5.1, 33]}, "c": {"300 K": [0.038, 0.37, 3.3, null], "600 K": [0.034, 0.34, 3.0, null], "900 K": [0.03, 0.3, 2.7, null]}}, "fermi_level_above_the_conduction_band_bottom_eV": {"300 K": [-0.06, 0.01, 0.14, null], "600 K": [-0.17, -0.05, 0.12, 0.5], "900 K": [-0.31, -0.13, 0.09, 0.48]}, "conductivity_mass_in_electron_masses": {"300 K": [0.51, 0.52, 0.58, null], "600 K": [0.55, 0.56, 0.61, 1.0], "900 K": [0.61, 0.61, 0.66, 1.1]}, "seebeck_mass_in_electron_masses": {"300 K": [0.5, 0.5, 0.52, null], "600 K": [0.51, 0.52, 0.54, 0.6], "900 K": [0.53, 0.53, 0.55, 0.6]}, "highest_power_factor_over_relaxation_time_1e10_W_per_m_K2_s": {"300 K": 2.9, "600 K": 7.8, "900 K": 13}, "doping_at_that_power_factor_per_cm3": {"300 K": 3e+19, "600 K": 9e+19, "900 K": 2e+20}, "seebeck_coefficient_at_that_power_factor_microvolt_per_K": {"300 K": -136, "600 K": -139, "900 K": -145}, "gap_of_these_bands_eV": 2.33}, "structure": {"cell": {"a": 5.435, "c": 10.744}, "sites": [["Sr", "2b", 0, 0, 0], ["Bi", "2c", "1/3", "2/3", 0.25], ["Sb", "2d", "2/3", "1/3", 0.25], ["O", "12i", 0.0151, 0.3814, 0.6445]], "relaxed_in": "r²SCAN", "starting_structure": "a calculated one from the Alexandria database"}, "ground_state": {"method": "r²SCAN", "program": "dft", "energy_above_hull_meV_per_atom": 14, "magnetic_order": "none"}, "notes_on_the_results": {"notes": ["The bands have a gap of 2.33 eV, against a gap of 2.30 eV without spin–orbit coupling.", "Within 0.3 eV of their bottom, the conduction bands have minima at Γ (one valley).", "The sums count the calculated bands' states within 1.2 eV of the band edges, with BoltzTraP2's limit on the Fermi function's argument (fd._FD_XMAX) set to 60. For the second set, our script finds the mean squared velocity at each energy in bins of 0.005 meV, on up to eight randomly shifted k-meshes.", "BoltzTraP2 interpolated the bands from 109 k-points that symmetry leaves distinct, and misses further points near the edges by about 3 meV. The crystal's lattice planes lie up to 10.7 Å apart, so each k-point near a band edge was put on a line of 16 across the zone, at right angles to those planes. As a check, the sums were repeated with lines of half as many, and with a Fourier series that is smoother from one line to the next, each time with other random shifts. That changes the given tables of Seebeck coefficients and conductivities by 5% or less, with a coefficient's size taken as at least 86 μV/K and at most 500. Any that it changes by over 5%, or doesn't give, is null, as is an axis's coefficient wherever its conductivity is. So is any mass or power factor that rests on one, or itself changes by over 10%, or whose best doping isn't settled.", "A Seebeck coefficient is also null where the Fermi level would lie over 0.5 eV beyond the gap, which wasn't calculated."]}, "run_times": {"this_property": ["r²SCAN+SOC single point with band energies, 2 runs (18 atoms, 48 k-points): 14 s (bands at 28 k-points) and 18 s (bands at 47 k-points) on 16 vCPUs (AMD EPYC).", "r²SCAN+SOC single point with band energies (18 atoms, 48 k-points, bands at 80 k-points): 67 s on 16 vCPUs (Intel Xeon).", "BoltzTraP2, band interpolation and Boltzmann transport, 3 runs (18 atoms, 22 bands): from 17 s (57 irreducible k-points) to 21 s (109 irreducible k-points) on 4 vCPUs (AMD EPYC), summing to 56 s.", "BoltzTraP2, band interpolation and search for valleys (18 atoms, 22 bands, 35 irreducible k-points): 2 s on 4 vCPUs (AMD EPYC).", "Together these used 30 vCPU-minutes."]}}